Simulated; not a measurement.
{"formula": "RbP3O8", "space_group": "P-3", "property": "band gap", "method": {"name": "HSE06, without phonons or spin–orbit coupling, but for the values that name the coupling", "program": "dft"}, "structure": {"cell": {"a": 4.534, "c": 8.762}, "sites": [["Rb", "1a", 0, 0, 0], ["P", "1b", 0, 0, 0.5], ["P", "2d", "1/3", "2/3", 0.3222], ["O", "2d", "1/3", "2/3", 0.1536], ["O", "6g", 0.0449, 0.3216, 0.3866]], "relaxed_in": "r²SCAN", "starting_structure": "a calculated one from the Open Quantum Materials Database"}, "values": {"band_gap_eV": 7.22, "gap_type": "indirect", "valence_top_at": "A", "conduction_bottom_at": "Γ", "least_direct_gap_eV": 7.35, "least_direct_gap_at": "Γ", "band_gap_with_spin_orbit_eV": 7.21}, "ground_state": {"method": "r²SCAN", "program": "dft", "energy_above_hull_meV_per_atom": 0, "band_gap_eV": 6.01, "magnetic_order": "none"}, "notes_on_the_results": {"notes": ["The gap with spin–orbit coupling is HSE06's, less the 0.01 eV that the coupling takes from the gap in r²SCAN on this structure."], "on_the_method": {"known_error": "In our tests on 19 crystals other than halides to which it gave over 6 eV, HSE06 missed the measured gap, mostly an edge of absorption, by 0.65 eV on average, and was usually too narrow."}}, "run_times": {"this_property": ["HSE06 single point with band energies (12 atoms, 48 k-points, bands at 2 k-points): 10 s on 16 vCPUs (Intel Xeon 6975P-C).", "r²SCAN+SOC single point with band energies (12 atoms, 75 k-points, with a search for the band edges over many further k-points): 7 s on 16 vCPUs (AMD EPYC).", "Together these used 4.5 vCPU-minutes.", "Of these, the runs added for a study of the band edges with spin–orbit coupling (methods run: r²SCAN+SOC) used 1.9 vCPU-minutes.", "A calculation may also rest on runs that weren't added for it."]}}